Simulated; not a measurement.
{"formula": "Hf3ZnN", "space_group": "Cmcm", "property": "electric field gradients and quadrupole couplings", "method": {"name": "r²SCAN", "program": "dft", "known_error": "In our tests on 74 crystals, 83 quadrupole couplings of various elements lay typically 10% from the measured ones, and within 25% four times in five, though small ones can be far off."}, "notes": ["The gradients are for atoms at rest. Vzz is the tensor's principal value of largest size. A coupling is the size of eQVzz/h, for the isotope's tabulated quadrupole moment Q (Stone, IAEA, INDC(NDS)-0833, 2021). A site's number counts its element's sites in the structure's order.", "Spin–orbit coupling is left out, which can move the gradients at and beside Hf. In our tests it moved some heavy elements' by next to nothing, and Bi's in Bi₂Se₃ by over half."], "caution": "Some of these results are doubtful; see the notes after them.", "values": {"sites": {"Hf1": {"Vzz_1e21_V_per_m2": 25.5, "asymmetry": 0.18, "isotope": "177Hf", "quadrupole_coupling_size_MHz": 2074, "highest_NQR_line_MHz": 443}, "Hf2": {"Vzz_1e21_V_per_m2": 10.6, "asymmetry": 0.11, "isotope": "177Hf", "quadrupole_coupling_size_MHz": 866, "highest_NQR_line_MHz": 185}, "Zn": {"Vzz_1e21_V_per_m2": 6.46, "asymmetry": 0.62, "isotope": "67Zn", "quadrupole_coupling_size_MHz": 19.1, "highest_NQR_line_MHz": 5.37}, "N": {"Vzz_1e21_V_per_m2": 0.43, "asymmetry": 0.69, "Vzz_axis": "along a", "isotope": "14N", "quadrupole_coupling_size_MHz": 0.21, "highest_NQR_line_MHz": 0.194}}}, "structure": {"cell": {"a": 3.314, "b": 11.222, "c": 8.762}, "sites": [["Hf", "4c", 0, 0.0483, 0.25], ["Hf", "8f", 0, 0.3713, 0.0468], ["Zn", "4c", 0, 0.7463, 0.25], ["N", "4a", 0, 0, 0]], "relaxed_in": "r²SCAN", "starting_structure": "a calculated one from the Materials Project"}, "ground_state": {"method": "r²SCAN", "program": "dft", "energy_above_hull_meV_per_atom": 0, "magnetic_order": "none"}, "notes_on_the_results": {"notes": ["By Löwdin's projections, N's p orbital along the axis of Vzz holds 1.39 electrons, and the two across it 1.41 each on average. These counts move charge from anions to cations, so they compare only between sites with like neighbours, and to about 0.03 electron. In our tests an imbalance of under 0.2 electron followed the gradient poorly.", "At Hf1, Hf2 and Zn, a coarser mesh of k-points may change the gradient by up to a quarter, or by 0.04 × 10²¹ V/m² where it is small."]}, "run_times": {"this_property": ["r²SCAN single point with electric field gradients, 2 runs (10 atoms): 20 s (1,176 k-points) and 34 s (2,430 k-points) on 16 vCPUs (AMD EPYC).", "r²SCAN single point (10 atoms, 600 k-points): 59 s on 4 vCPUs (AMD EPYC).", "Together these used 18 vCPU-minutes."]}}